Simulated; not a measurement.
{"formula": "Ti8CN4", "space_group": "R-3m", "property": "surface energy and work function", "of": {"face": "(0 0 0 1)", "termination": "half a plane of C, with 4 Ti at 1.28 Å beneath it as cut"}, "method": {"name": "r²SCAN on a slab", "program": "dft", "known_error": "In our r²SCAN tests, work functions were 0.2 eV too low on average and up to 0.7 (37 faces of 16 crystals), and five elements' mean surface energies within 21% of measurement; compounds' are untested."}, "notes": ["The surface stress is rough: in our test on one face of a metal, it went from 0.8 to 1.9 N/m with the mesh and the thickness.", "The cut leaves half of one plane on each side, and a face that ends in a whole plane can have very different values.", "The cut breaks 38.7 Ti–Ti (3.07 to 3.11 Å) and 9.7 Ti–C (2.12 Å) bonds per nm², for the two new faces together.", "The slab is bare and stoichiometric. A learned potential (PET-OMat) chose its cut and starting positions, from which r²SCAN relaxed it. A reconstruction may have been missed, and no other thickness was tried."], "values": {"surface_energy_J_per_m2": 2.88, "work_function_eV": 5.07, "tensile_surface_stress_averaged_over_directions_N_per_m": 1.0, "outer_atoms_move_out_from_slab_middle_A": {"C": -0.11}}, "structure": {"cell": {"a": 5.98, "c": 14.677}, "sites": [["Ti", "6c", 0, 0, 0.2457], ["Ti", "18h", 0.1637, 0.8363, 0.0871], ["C", "3a", 0, 0, 0], ["N", "3b", 0, 0, 0.5], ["N", "9d", 0.5, 0, 0.5]], "relaxed_in": "r²SCAN", "starting_structure": "a calculated one from the Alexandria database", "slab": {"atoms": 78, "thickness_A": 14.7, "surface_cell": {"a": 5.98, "b": 10.36, "gamma": 90.0}}}, "ground_state": {"method": "r²SCAN", "program": "dft", "energy_above_hull_meV_per_atom": 31, "magnetic_order": "none"}, "notes_on_the_results": {"notes": ["Another cut of this face gives 2.88 J/m², as the mean of its two sides."]}, "run_times": {"this_property": ["The learned potential PET-OMat, first guess at the structure, which DFT may not use (13 atoms): 11 s on 4 vCPUs (AMD EPYC).", "The learned potential PET-OMat, screening and relaxations of candidate slabs, 3 runs (at most 112 atoms): from 46 s (1 face) to 3.8 min (13 faces) on 16 vCPUs (AMD EPYC), summing to 5.8 min.", "r²SCAN relaxation in a fixed cell, 5 runs (cell with vacuum): from 42 s (39 atoms, 49 k-points, 5 steps) to 2.0 min (78 atoms, 28 k-points, 6 steps) on 16 vCPUs (AMD EPYC), summing to 6.1 min.", "r²SCAN single point, 10 runs: from 23 s (13 atoms, 1,400 k-points) to 2.2 min (78 atoms, 60 k-points, cell with vacuum) on 16 vCPUs (AMD EPYC), summing to 11 min.", "Together these used 6.2 vCPU-hours.", "These runs were for 5 cuts of its faces together."]}}